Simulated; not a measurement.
{"formula": "Sr4Zn2AlSi5", "space_group": "P-6m2", "property": "plasma frequency and Fermi velocity", "method": {"name": "r²SCAN", "program": "The DFT code and BoltzTraP2 26.3.1", "known_error": "In our tests on 28 metals, its plasma frequencies missed the measured ones by 13% in the median and were mostly too high, most of all in the magnets Fe and FeSn, at 1.7 and 2.6 times the measured."}, "notes": ["BoltzTraP2 interpolated the bands from 1056 irreducible k-points. The sums over the Fermi surface are at 300 K, without spin–orbit coupling. The plasma frequency is Drude's, unscreened. All electrons are taken to have one mean free path λ, which isn't calculated. Correlations that make electrons heavier are left out."], "structure": {"cell": {"a": 4.219, "c": 18.664}, "sites": [["Sr", "2g", 0, 0, 0.1329], ["Sr", "2g", 0, 0, 0.3754], ["Zn", "2h", "1/3", "2/3", 0.2539], ["Al", "1e", "2/3", "1/3", 0], ["Si", "1c", "1/3", "2/3", 0], ["Si", "1d", "1/3", "2/3", 0.5], ["Si", "1f", "2/3", "1/3", 0.5], ["Si", "2i", "2/3", "1/3", 0.2526]], "relaxed_in": "r²SCAN", "starting_structure": "a calculated one, made by putting other elements into a structure from the Materials Project or the Crystallography Open Database and relaxing it with the learned potential PET-OMat"}, "values": {"plasma_frequency_eV": 3.76, "rms_fermi_velocity_1e5_m_per_s": 5.9, "resistivity_times_mean_free_path_1e-16_ohm_m2": 22.2, "lowest_plasma_frequency_eV": 0.31, "highest_plasma_frequency_eV": 4.6, "resistivity_times_mean_free_path_along_best_axis_1e-16_ohm_m2": 14.8, "resistivity_times_mean_free_path_along_worst_axis_1e-16_ohm_m2": null}, "ground_state": {"method": "r²SCAN", "program": "dft", "energy_above_hull_meV_per_atom": 41, "magnetic_order": "none"}, "notes_on_the_results": {"notes": ["The plasma frequency is 4.60 eV in the ab plane and 0.31 along c, with a root mean square of 3.76. On their own k-mesh, these sums have 0.37 states per eV and atom at the Fermi level.", "The resistivity times λ is 14.8 × 10⁻¹⁶ Ω m² in the ab plane and 2800 along c, with a harmonic mean of 22.2. A product of over 999 isn't given as a value, since it is only rough, and the k-mesh's noise can make it far too low."]}, "run_times": {"this_property": ["r²SCAN single point with band energies (12 atoms, 300 k-points, bands at 32 k-points): 28 s on 4 vCPUs (AMD EPYC).", "r²SCAN single point with band energies, 8 runs (12 atoms, 300 k-points): from 22 s (bands at 90 k-points) to 60 s (bands at 1,056 k-points) on 16 vCPUs (AMD EPYC), summing to 4.0 min.", "BoltzTraP2, band interpolation and Boltzmann transport, 5 runs (12 atoms): from 3 s (7 bands, 32 irreducible k-points) to 14 s (8 bands, 1,056 irreducible k-points) on 4 vCPUs (AMD EPYC), summing to 31 s.", "Together these used 67 vCPU-minutes."]}}